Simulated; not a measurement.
{"material": "rutile TiO₂ with 1 In for Ti and 1 P for Ti in 8 formula units, in the lowest arrangement found, stress-free", "wanted": "its permittivity, soft modes and gap, as a capacitor's dielectric", "series": ["rutile TiO₂ with 1 M for Ti and 1 P for Ti in 8 formula units, in the lowest arrangement found, stress-free: M changes", "rutile TiO₂ with 1 In for Ti in 8 formula units, made neutral, in the lowest arrangement found, stress-free: what makes it neutral changes", "rutile TiO₂ with 1 In for Ti and 1 M for Ti in 8 formula units, in the lowest arrangement found, stress-free: M changes", "rutile TiO₂ with n times 1 In for Ti and 1 P for Ti, in the lowest arrangement found, stress-free: the share changes"], "method": "Plane-wave PAW DFT in VASP 6.6.1 (a patched build, r10), at 0 K and without spin, in a neutral periodic cell, Ti₆InPO₁₆. It has a cutoff of 600 eV, mostly the GW potentials, a correction for Pulay stress, and 16 k-points, moved a quarter of a step off Γ. The learned potential PET-MAD relaxed all 4 distinct arrangements of the added and missing atoms. It then searched for distortions from 37 shaken starts, and PBEsol relaxed its lowest 3 minima and went on from the lowest. Each functional relaxed the atoms and the lattice itself, and went on downhill wherever a vibration at Γ was unstable, alone or with a strain, whose stiffness was taken from the learned potential. So only distortions with this cell's period were tried. Force constants are by central differences: along all 69 directions in PBEsol, and along the soft and polar ones (10 in r²SCAN+rVV10 and 15 in the LDA) in the others, with PBEsol's between the rest. Optical permittivities and Born charges are by perturbation theory, which VASP doesn't have for meta-GGAs. So each permittivity that is labelled r²SCAN+rVV10 has that functional's structure and forces, but PBEsol's optical part and Born charges on that structure. For fields of 1 MV/cm, the atoms are relaxed at fixed strain under the field's forces on their zero-field Born charges, with the symmetry that the field leaves. Gaps are on a finer mesh through Γ. A hybrid's is for the r²SCAN+rVV10 structure, as PBEsol's gap there plus the hybrid's change from it on a coarse mesh. The dielectric-dependent hybrid is PBE0 with its share of exact exchange set to 1 over PBEsol's mean optical permittivity there.", "definitions": "Permittivities are relative and at fixed strain, for one domain with classical ions at 0 K, and have no part from moving walls, hopping defects or carriers. a, b and c are the conventional axes of the ideal rutile structure, as this cell deforms them. Where it shears them, values along a, b and c are along the three perpendicular directions that lie nearest to them. A mean is a third of the trace. A numerical range is for every force constant being 0.1 eV/Å² stiffer or softer, and a permittivity is given as over a value where a direction that carries a dipole is too flat to resolve. The permittivity between two fields is the change in electric displacement over the change in field, each applied to the relaxed cell. An axis's soft mode is the lowest transverse vibration that gives at least a tenth of the ions' permittivity along it, or else the one that gives most. Where several give about a tenth, a slight change in the forces can change which that is. A negative frequency is an imaginary one. A polar distortion is one that allows a polarisation which the ions on their ideal sites wouldn't, and may be only a dopant's off-centring. Shifts are from the nearest ideal sites, less the anions' mean shift. Their polarisation has no part from the electrons, and includes that of the atoms that move around a dopant or vacancy, which isn't ferroelectricity. Space groups hold within 0.012 Å, and coordinations are Hoppe's effective ones. A cell's framework is the bonds of the cations on Ti's sites, up to 1.3 times each one's mean length. The cell counts as its phase while it keeps most of the ideal framework's bonds, gains few others, and keeps roughly its shape, so it may be tilted, distorted, or rebuilt around a dopant.", "known_errors": ["Against measurements, where the first method is judged by marks that were set beforehand. In these checks alone, a cell with any polar distortion counts as having a 1/ε of 0, since none of the measured crystals is ferroelectric.", "1/ε of rutile, anatase, SnO₂ and GeO₂ at room temperature, in r²SCAN+rVV10, PBEsol and the LDA: 7 values are off by a mean 27%, 31% and 21%, or with signs −23%, −31% and −19% (mark 20%). That misses.", "1/ε of rutile, titanates and BaZrO₃ under 50 K, in r²SCAN+rVV10, PBEsol and the LDA: 6 values are off by a mean 32%, 49% and 31%, or with signs −27%, −49% and −2.7% (mark 20%). That misses.", "1/ε between undoped oxides or their axes, in r²SCAN+rVV10, PBEsol and the LDA: 20 changes are off by 23%, 24% and 26% of their mean size (mark 50%); the sign is right in 20, 20 and 20 of 20 (mark 80%). That passes. Scored again afterwards, with each polar cell's own permittivity: 20 changes are off by 24%, 26% and 26% of their mean size; the sign is right in 20, 19 and 20 of 20.", "1/ε with doping or alloying, in rutile, perovskites and MgO, where Al in rutile has only a sign, in r²SCAN+rVV10, PBEsol and the LDA: 7 changes are off by 132%, 122% and 136% of their mean size (mark 50%); the sign is right in 8, 5 and 7 of 10 (mark 80%). That misses. Scored again afterwards, with each polar cell's own permittivity: 7 changes are off by 62%, 72% and 63% of their mean size; the sign is right in 8, 6 and 7 of 10.", "SrTiO₃'s permittivity between ±1 MV/cm at room temperature, from a fit that is probably extrapolated, and which of two directions in rutile a field lowers more, in r²SCAN+rVV10, PBEsol and the LDA: 1 value is off by 39%, 54% and 17%, or with signs 39%, 54% and 17% (mark 30%); the sign is right in 1, 1 and 1 of 1 (mark 100%). That misses.", "Undoped oxides' soft modes at room temperature, in r²SCAN+rVV10, PBEsol and the LDA: 11 values are off by a mean 17%, 27% and 15%, or with signs −14%, −27% and −9% (mark 15%). That misses.", "Undoped oxides' lattice constants at room temperature, in r²SCAN+rVV10, PBEsol and the LDA: 12 values are off by a mean 0.2%, 0.3% and 1.2%, or with signs −0.2%, −0.3% and −1.2% (mark 0.5%). That passes.", "Undoped oxides' optical permittivity, which for the first method is PBEsol's on its structure, in r²SCAN+rVV10, PBEsol and the LDA: 7 values are off by a mean 15%, 16% and 15%, or with signs 15%, 16% and 15% (mark 10%). That misses.", "Undoped oxides' gaps, mostly optical ones, in HSE06, the dielectric-dependent hybrid, r²SCAN+rVV10, PBEsol and the LDA: 18 values are off by a mean 8%, 6%, 29%, 42% and 40%, or with signs −2.6%, 3.0%, −29%, −42% and −40% (mark 10%); 11 changes are off by 38%, 20%, 38%, 48% and 43% of their mean size (mark 50%); the sign is right in 10, 11, 10, 9 and 10 of 11 (mark 80%). That passes.", "Undoped rutile TiO₂ is much too soft here. Its permittivity in r²SCAN+rVV10 is about 270 along a and 440 along c, against a measured 90 and 167 at room temperature, and 115 and 251 at 4 K (Samara and Peercy). So it probably turns polar too readily with strain or dopants. In PBEsol even the stress-free crystal distorts, by its vibration at (½, ½, ¼), which the real one doesn't.", "A ferroelectric cell's permittivity is that of one frozen domain. So a dopant or strain that makes it more polar can lower it here, and yet raise it at room temperature, by bringing the Curie point nearer. No such permittivity has a check against measurements.", "A finer k-mesh moved a soft mode's force constant by up to 0.1 eV/Å² in rutile, anatase and SrTiO₃, which is about 3% of a permittivity of 100, and 30% of one of 1,000. Equivalent axes can differ by as much. Four cases were repeated whole on finer meshes, which moved their gaps by under 1%.", "In the first 63 repeats in Quantum ESPRESSO, with other potentials, PBEsol's 1/ε differed by a median 3%. Soft crystals differed more: KTaO₃'s permittivity was about 330 here and 2,500 there, and BaO's 109 and 75.", "A doped cell is one arrangement, and not an average over them. So the arrangement, and the cell's shape, can decide the sign of a change, and of a trend with the share.", "The learned potential slightly favours polar forms. Of the first 135 cells that were searched again from another seed, two ended lower, by 1 and 4 meV per formula unit. "], "doubts": ["Some of these results are doubtful; see the notes after them."], "static_permittivity_along_a_b_c": {"r²SCAN+rVV10": [100, 100, 66.6], "PBEsol": [122, 122, 74.7], "LDA": [104, 104, 64.7]}, "mean_static_permittivity": {"r²SCAN+rVV10": 89.2, "PBEsol": 106, "LDA": 91.0}, "principal_static_permittivities": {"r²SCAN+rVV10": [66.5, 75.2, 126], "PBEsol": [74.7, 97.5, 147], "LDA": [63.1, 79.5, 130]}, "optical_permittivity_along_a_b_c": {"PBEsol on the r²SCAN+rVV10 structure": [5.97, 5.97, 7.31], "PBEsol": [5.92, 5.92, 7.28], "LDA": [6.08, 6.08, 7.35]}, "along b (the most polarisable axis in PBEsol)": {"static_permittivity's_numerical_range": {"r²SCAN+rVV10": [92.2, 111], "PBEsol": [108, 145], "LDA": [95.0, 117]}, "permittivity_between_fields_of_±1_MV_per_cm": {"r²SCAN+rVV10": 138, "PBEsol": 166, "LDA": 104}, "polarisation_gained_in_each_field_uC_per_cm2": {"r²SCAN+rVV10": [16.61, 7.69], "PBEsol": [19.4, 9.75], "LDA": [10.12, 8.07]}, "energy_stored_in_each_field_J_per_cm3": {"r²SCAN+rVV10": [9.16, 3.63], "PBEsol": [9.3, 4.47], "LDA": [5.05, 3.85]}}, "soft_mode_along_a_b_c_per_cm": {"r²SCAN+rVV10": [64, 64, 136], "PBEsol": [42, 42, 127], "LDA": [63, 63, 136]}, "its_share_of_the_ions'_permittivity": {"r²SCAN+rVV10": [0.5, 0.5, 0.43], "PBEsol": [0.11, 0.11, 0.47], "LDA": [0.44, 0.44, 0.38]}, "the_cell's_lowest_and_highest_optical_vibration_per_cm": {"PBEsol": [42, 900]}, "gap_eV": {"r²SCAN+rVV10": 2.5, "PBEsol": 2.14, "LDA": 2.08, "HSE06": 3.72, "dielectric-dependent hybrid": 3.57}, "dielectric-dependent_hybrid's_share_of_exact_exchange": 0.156, "space_group": {"r²SCAN+rVV10": "Cm, with a polar distortion", "PBEsol": "Cm, with a polar distortion", "LDA": "Cm, with a polar distortion"}, "a_b_c_A": {"r²SCAN+rVV10": [4.618, 4.618, 2.951], "PBEsol": [4.631, 4.631, 2.945], "LDA": [4.575, 4.575, 2.927]}, "angles_deg": {"r²SCAN+rVV10": [89.7, 90.3, 92.2], "PBEsol": [89.7, 90.3, 92.2], "LDA": [89.7, 90.3, 91.9]}, "volume_per_formula_unit_A3": {"r²SCAN+rVV10": 31.45, "PBEsol": 31.55, "LDA": 30.61}, "mean_polar_shift_of_Ti_along_a_b_c_A": {"r²SCAN+rVV10": [0.042, -0.042, -0.032], "PBEsol": [0.041, -0.041, -0.036], "LDA": [0.027, -0.027, -0.036]}, "polarisation_of_the_ions'_shifts_by_formal_charges_uC_per_cm2": {"r²SCAN+rVV10": 22.3, "PBEsol": 22.1, "LDA": 19.1}, "what_explains_them_in_r²SCAN+rVV10": {"by_element": {"Ti": {"mean_bond_A": 1.939, "shortest_bond_A": 1.813, "coordination": 5.5, "largest_shift_A": 0.18, "mean_PBEsol_born_charge_along_a_b_c_e": [5.44, 5.44, 7.1]}, "P": {"mean_bond_A": 1.659, "shortest_bond_A": 1.575, "coordination": 4.9, "largest_shift_A": 0.38, "mean_PBEsol_born_charge_along_a_b_c_e": [5.12, 5.12, 5.45]}, "In": {"mean_bond_A": 2.119, "shortest_bond_A": 2.096, "coordination": 6.0, "largest_shift_A": 0.09, "mean_PBEsol_born_charge_along_a_b_c_e": [3.64, 3.64, 4.12]}, "O": {"largest_shift_A": 0.39, "mean_PBEsol_born_charge_along_a_b_c_e": [-2.59, -2.59, -3.26]}}, "framework's_bonds": {"ideal": 48, "lost": 1, "new": 0}, "valence_edge": {"over_the_mean_potential_at_the_oxygen_cores_eV": 122.81, "elements'_shares": {"O": 0.97}}, "conduction_edge": {"over_the_mean_potential_at_the_oxygen_cores_eV": 125.31, "elements'_shares": {"Ti": 0.92, "O": 0.07}}}, "changes": {"from": "rutile TiO₂, stress-free", "1000 over the mean static permittivity": {"r²SCAN+rVV10": 8.1, "PBEsol": 7.3, "LDA": 6.9, "methods_agree_on_the_sign": "yes"}, "the permittivity between fields of ±1 MV/cm along the most polarisable axis": {"r²SCAN+rVV10": -166.0, "PBEsol": -249.0, "LDA": -168.0, "methods_agree_on_the_sign": "yes"}, "the gap, in eV": {"r²SCAN+rVV10": 0.29, "PBEsol": 0.27, "LDA": 0.24, "HSE06": 0.32, "dielectric-dependent hybrid": 0.57, "methods_agree_on_the_sign": "yes"}}, "r²SCAN+rVV10_structure": {"cell_A": [[4.53, 4.53, 0.0], [4.704, -4.704, -0.026], [-4.601, 0.07, -5.889]], "fractional_positions": {"Ti": "0.3761 0.8659 0.7523; 0.1271 0.6492 0.2541; 0.2586 0.2651 0.5172; 0.0020 0.0209 0.0040; 0.7475 0.7546 0.4950; 0.4977 0.4802 0.9954", "P": "0.8794 0.4318 0.7588", "In": "0.6308 0.1221 0.2617", "O": "0.3742 0.1742 0.7484; 0.3743 0.5699 0.7486; 0.0485 0.7372 0.4865; 0.4379 0.7372 0.4865; 0.1279 0.3162 0.2558; 0.1304 0.9363 0.2607; 0.1598 0.4890 0.9665; 0.8697 0.0401 0.7394; 0.8749 0.6640 0.7499; 0.5976 0.2856 0.5614; 0.9638 0.2856 0.5614; 0.6175 0.4256 0.2350; 0.2844 0.9816 0.9772; 0.6928 0.9816 0.9772; 0.6202 0.7972 0.2405; 0.8068 0.4890 0.9665"}}, "notes_on_the_results": {"doubts": ["In r²SCAN+rVV10 and PBEsol a field of 1 MV/cm polarises it over 50% more than its static permittivity would, so it's probably driven into or near another form, and may not come back.", "In r²SCAN+rVV10, PBEsol and the LDA the cell is polar, so its permittivity may be a frozen ferroelectric's, and far from that at room temperature."]}, "run_times": ["a search with the learned potential PET-MAD, 3 runs (24 atoms): 116 to 130 s each on 16 vCPUs (AMD EPYC).", "PBEsol relaxation in VASP, 10 runs (24 atoms): 94 to 906 s each on 16 vCPUs (AMD EPYC, Intel Xeon).", "PBEsol forces on displaced atoms in VASP, 12 runs (24 atoms): 600 to 1,228 s each on 16 vCPUs (AMD EPYC, Intel Xeon).", "r²SCAN+rVV10 relaxation in VASP, 5 runs (24 atoms): 564 to 1,405 s each on 16 vCPUs (AMD EPYC, Intel Xeon).", "PBEsol permittivity and Born charges by perturbation theory in VASP, 3 runs (24 atoms): 896 to 1,431 s each on 16 vCPUs (AMD EPYC).", "r²SCAN+rVV10 forces on displaced atoms in VASP, 7 runs (24 atoms): 524 to 1,122 s each on 16 vCPUs (AMD EPYC, Intel Xeon).", "r²SCAN+rVV10 relaxation under constant forces in VASP, 6 runs (24 atoms): 1,001 to 1,602 s each on 16 vCPUs (AMD EPYC, Intel Xeon).", "r²SCAN+rVV10 levels on a fine mesh in VASP (24 atoms): 629 s on 16 vCPUs (AMD EPYC).", "PBEsol relaxation under constant forces in VASP, 3 runs (24 atoms): 204 to 1,247 s each on 16 vCPUs (AMD EPYC).", "PBEsol levels on a fine mesh in VASP, 4 runs (24 atoms): 208 to 390 s each on 16 vCPUs (AMD EPYC, Intel Xeon).", "LDA relaxation in VASP, 3 runs (24 atoms): 201 to 673 s each on 16 vCPUs (AMD EPYC).", "LDA forces on displaced atoms in VASP, 6 runs (24 atoms): 99 to 777 s each on 16 vCPUs (AMD EPYC, Intel Xeon).", "LDA permittivity and Born charges by perturbation theory in VASP (24 atoms): 1,451 s on 16 vCPUs (AMD EPYC).", "LDA relaxation under constant forces in VASP, 2 runs (24 atoms): 438 to 503 s each on 16 vCPUs (AMD EPYC).", "LDA levels on a fine mesh in VASP (24 atoms): 294 s on 16 vCPUs (AMD EPYC).", "HSE06 single point in VASP, 3 runs (24 atoms): 774 to 816 s each on 32 vCPUs (AMD EPYC, Intel Xeon).", "dielectric-dependent hybrid single point in VASP (24 atoms): 759 s on 32 vCPUs (AMD EPYC).", "a search with the learned potential PET-MAD (24 atoms): 167 s on 32 vCPUs (AMD EPYC)."]}